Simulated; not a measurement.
{"defect": "interstitial O", "place": "1.2 Å from the electrode's outer plane at interface 1", "stack": "amorphous SiO₂ between Ru(0001) electrodes with 1.1 more O per nm²", "series": ["Interstitial O, in a stack of amorphous SiO₂ between Ru(0001) electrodes with 1.1 more O per nm², by its depth", "Interstitial O at the interface, for amorphous SiO₂ between electrodes, by the electrode", "Interstitials at interface 1, in a stack of amorphous SiO₂ between Ru(0001) electrodes with 1.1 more O per nm², by the element"], "model": "The clean cell has 185 atoms and an area of 95 Å², with sides of 9.8 and 9.8 Å. It repeats the electrode and the oxide with no vacuum, so it's a shorted capacitor with two interfaces, whose outer planes of metal are 21.1 Å apart. The electrode is 5 atomic planes of hcp Ru(0001). It has r²SCAN's lattice. The oxide has 1 O atom beyond its formula for each interface. The learned potential PET-MAD melted the oxide and cooled it over 19 ps to its bulk's density, with springs that kept the electrode whole, the silica fully bonded and the layers from mixing. r²SCAN took the lowest of 2 such stacks, tried 14 local disturbances on it (none of the last round lowered it by over 0.06 eV), and relaxed its atoms and period. A later switch of two bonds lowered it by 0.7 eV, and is included. It is one model, and a real interface has many structures. A barrier comes from a straight line through the oxide's inner potentials, extended towards the metal, though in a glass they can bend. ", "method": "Plane-wave PAW DFT, with waves that fade out about a cutoff of 510 eV and end at 561, a shifted 2×2×1 k-mesh and 0.2 eV of Gaussian smearing, extrapolated to none. The meta-GGA r²SCAN relaxed all the atoms. The screened hybrid HSE06, the meta-GGA LAK and the GGA PBEsol are single points on its structures. Each functional's last run had a search for lower electronic states, and a free spin unless a note says otherwise. A hybrid gives the oxide the widest gap of these, and is the least suited to the metal. The learned potential PET-MAD tried it in 14 voids of this region, and relaxed 29 more starts around the best. r²SCAN relaxed 5 of the resulting forms. Before r²SCAN's lowest form was chosen, another learned potential relaxed 64 distortions of the best so far, and r²SCAN relaxed 3 of the new forms that it gave. The lattice is the clean stack's. Every formation energy includes r²SCAN's step to a 4×4×1 mesh, which is −0.08 eV. The oxide's band edges are its bulk's in the same functional, lined up by the potential at its inner atoms. A glass's lie in the tails of its bands. The cell is neutral, so any charge on the defect comes from the electrodes, whose Fermi level sets it. Every value is for this cell's 10.5 × 10¹³ defects per cm², with no correction to a lone defect. Inside the oxide that density favours smaller charges, lowers a positive defect's levels and raises a negative one's. No value has vibrations or temperature.", "known_errors": "Against 10 measured barriers for electrons, in stacks with stoichiometric interfaces, HSE06 was 1.34 eV off on average (42% of their size), mostly too low. That failed our check, as it did no better between like cases than predicting no change. Against 8 measured barriers for electrons, in stacks with oxidised interfaces, HSE06 was 0.80 eV off on average (25% of their size), mostly too low. That failed our check, as it did no better between like cases than predicting no change. A defect's shift of the barrier had the measured sign in 9 of 9 cases in HSE06, as a median over sites, though 7 of those medians were under 0.1 eV. No formation energy or size of a shift was checked. Where this model's barriers differ from a real gate's, a defect inside the oxide can take another charge there, and its energy differs by about its charge times that. In r²SCAN, doubling the cell's area (at one k-point) lowered the formation energies of charged defects inside the oxide by 0.07 to 0.21 eV in HfO₂ (four cases, averaging 3.5% of their mean size) and by 0.4 to 0.5 eV in SiO₂ (three, 23%). It moved two in amorphous Al₂O₃ by −0.1 and +0.7 eV, the second of which had rebuilt the small cell's glass, and two at an interface by up to 0.06 eV. A harder search, from other random starts, agreed within 0.02 eV in 22 of 23 sampled cases, and lowered one O vacancy in a glass by 1.4 eV (23%). Both used only PET-MAD. Further starts from another learned potential lowered 5 of 50 cases by over 0.1 eV, by a median of 0.4 eV (19%) and up to 4.8, and the method says whether this case had those. No search annealed, so a lower form can still be missed, above all in a glass.", "notes": ["The defect's forces on r²SCAN's structure reach 0.7 eV/Å in HSE06, so a relaxation of its own would lower that energy.", "With a free spin HSE06 makes a false magnet of this electrode (0.32 μB on its average atom), so its values here have no spin."], "conventions": "A formation energy exchanges atoms with O₂ molecules. Edges and peaks count from the Fermi level, and the near atoms' places from the defect, with z rising through the oxide from interface 1 to 2. The barrier runs from the Fermi level to the oxide's conduction edge. The bands' shift fades towards a far electrode because the two are shorted. The barrier's shift follows that of the bands back to the nearer interface, and a positive one raises the electrode's effective work function. A peak is one in the density of Kohn–Sham states on the oxide's atoms near the defect, between −5 and +2.8 eV, and isn't a charge transition level. An orbital of both spins that lay wholly on those atoms would count as two states.", "formation_energy_eV": {"HSE06": -3.14, "LAK": -3.07, "r²SCAN": -3.2, "PBEsol": -3.27}, "electron_barrier_of_the_clean_interface_eV": {"HSE06": 3.34, "LAK": 2.76, "r²SCAN": 3.07, "PBEsol": 2.79}, "shift_of_that_barrier_eV": {"HSE06": 0.06, "LAK": 0.04, "r²SCAN": 0.03, "PBEsol": 0.01}, "agreement_of_the_functionals": {"formation_energy": "the same sign in all, with a spread of 0.20 eV, or 6% of its mean size", "shift_of_the_barrier": "within 0.02 eV of zero in some, with a spread of 0.05 eV"}, "relaxed_structure": {"r²SCAN": {"bonds_angstrom": {"O186": {"Ru62": 1.98, "Ru65": 1.99, "Ru61": 2.0}}, "largest_move_of_a_host_atom_angstrom": {"within 5 Å": 0.13, "beyond": 0.02}, "near_atoms_angstrom": {"O186": [0.0, 0.0, 0.0], "Ru62": [0.39, -1.6, -1.1], "Ru65": [-1.59, 0.48, -1.09], "Ru61": [1.21, 1.17, -1.08], "Ru48": [0.01, 0.01, -3.29], "Ru66": [-2.29, -2.2, -1.17], "Ru73": [3.06, -0.86, -1.17], "Ru64": [-0.77, 3.1, -1.17], "O76": [-1.16, -0.18, 3.3], "O113": [1.3, -1.57, 3.05], "Si85": [0.36, -0.53, 3.87], "Ru59": [2.62, 0.66, -3.16], "Ru47": [0.76, 2.59, -3.18], "Ru52": [-2.6, -0.63, -3.2], "Ru51": [-1.86, 1.94, -3.19], "Ru60": [1.86, -1.94, -3.2], "Ru49": [-0.74, -2.58, -3.2]}}}, "other_minima_without_the_electronic_search": {"r²SCAN": [{"eV_higher": 0.09, "bonded_to": "three Ru"}, {"eV_higher": 0.13, "bonded_to": "three Ru"}, {"eV_higher": 0.46, "bonded_to": "three Ru"}, {"eV_higher": 0.53, "bonded_to": "three Ru"}]}, "electrons": {"HSE06": {"oxide_edges_nearest_the_defect_in_the_clean_stack_eV": {"valence": -4.13, "conduction": 3.34}, "those_edges_as_the_layer_of_defects_shifts_them_eV": {"valence": -4.09, "conduction": 3.39}, "peaks_that_it_adds_in_that_gap": "none found", "bader_electrons_gained_by_the_electrode": -0.92, "bader_charges": {"O186": -0.94, "Ru62": 0.25, "Ru65": 0.24, "Ru61": 0.23}, "their_changes_from_the_clean_stack": {"Ru62": 0.3, "Ru65": 0.29, "Ru61": 0.29}, "shift_of_the_oxide's_bands_eV_by_distance_from_that_interface": {"5 Å": 0.04, "8 Å": 0.04, "11 Å": 0.03, "14 Å": 0.01, "17 Å": 0.01}}, "LAK": {"oxide_edges_nearest_the_defect_in_the_clean_stack_eV": {"valence": -3.46, "conduction": 2.76}, "those_edges_as_the_layer_of_defects_shifts_them_eV": {"valence": -3.43, "conduction": 2.79}, "peaks_that_it_adds_in_that_gap": [{"eV": 1.8, "state": "empty", "states_on_the_near_atoms": 0.4, "mostly_on": ["O186"]}], "bader_electrons_gained_by_the_electrode": -0.95, "bader_charges": {"O186": -0.96, "Ru62": 0.24, "Ru65": 0.24, "Ru61": 0.23}, "their_changes_from_the_clean_stack": {"Ru62": 0.3, "Ru65": 0.29, "Ru61": 0.29}, "spin_on_the_near_atoms_muB": 0.0, "shift_of_the_oxide's_bands_eV_by_distance_from_that_interface": {"5 Å": 0.03, "8 Å": 0.02, "11 Å": 0.02, "14 Å": 0.01, "17 Å": 0.0}}, "r²SCAN": {"oxide_edges_nearest_the_defect_in_the_clean_stack_eV": {"valence": -3.29, "conduction": 3.07}, "those_edges_as_the_layer_of_defects_shifts_them_eV": {"valence": -3.27, "conduction": 3.09}, "peaks_that_it_adds_in_that_gap": [{"eV": 1.79, "state": "empty", "states_on_the_near_atoms": 0.4, "mostly_on": ["O186"]}], "bader_electrons_gained_by_the_electrode": -0.9, "bader_charges": {"O186": -0.92, "Ru62": 0.25, "Ru65": 0.25, "Ru61": 0.23}, "their_changes_from_the_clean_stack": {"Ru62": 0.29, "Ru65": 0.29, "Ru61": 0.29}, "spin_on_the_near_atoms_muB": 0.0, "shift_of_the_oxide's_bands_eV_by_distance_from_that_interface": {"5 Å": 0.02, "8 Å": 0.02, "11 Å": 0.01, "14 Å": 0.0, "17 Å": 0.0}}, "PBEsol": {"oxide_edges_nearest_the_defect_in_the_clean_stack_eV": {"valence": -2.84, "conduction": 2.79}, "those_edges_as_the_layer_of_defects_shifts_them_eV": {"valence": -2.84, "conduction": 2.79}, "peaks_that_it_adds_in_that_gap": [{"eV": 1.71, "state": "empty", "states_on_the_near_atoms": 0.4, "mostly_on": ["O186"]}], "bader_electrons_gained_by_the_electrode": -0.85, "bader_charges": {"O186": -0.86, "Ru62": 0.24, "Ru65": 0.24, "Ru61": 0.22}, "their_changes_from_the_clean_stack": {"Ru62": 0.28, "Ru65": 0.28, "Ru61": 0.28}, "spin_on_the_near_atoms_muB": 0.0, "shift_of_the_oxide's_bands_eV_by_distance_from_that_interface": {"5 Å": 0.01, "8 Å": 0.01, "11 Å": 0.0, "14 Å": 0.0, "17 Å": 0.0}}}, "run_times": ["survey of an interstitial's places with the learned potential PET-MAD (186 atoms): 65 s on 16 vCPUs (AMD EPYC).", "search of the defect's forms with the learned potential PET-MAD (186 atoms): 225 s on 16 vCPUs (AMD EPYC).", "relaxation with r²SCAN, 9 runs (185 to 186 atoms): 113 to 242 s each on 16 vCPUs (AMD EPYC, Intel Xeon).", "single point with r²SCAN, 4 runs (185 to 186 atoms): 195 to 656 s each on 16 vCPUs (AMD EPYC).", "relaxations with a learned potential, and not DFT (186 atoms): 6 s on one shared H100.", "single point with HSE06 (185 atoms): 1,002 s on one H200.", "single point with HSE06, 2 runs (185 to 186 atoms): 47 s each on one H100.", "single point with LAK, 2 runs (185 to 186 atoms): 747 to 1,406 s each on 16 vCPUs (AMD EPYC).", "single point with PBEsol, 2 runs (185 to 186 atoms): 274 to 451 s each on 16 vCPUs (AMD EPYC)."]}